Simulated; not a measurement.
{"formula": "RbK3Np2Se6", "space_group": "C2/m", "property": "magnetic ground state among collinear orders", "method": {"name": "r²SCAN+rVV10", "program": "dft", "known_error": "On compounds of Ce, Yb and the actinides in our tests, it told rightly whether a magnet has a net moment or is an antiferromagnet in 29 of 41, and gave moments to 30 of 43 that have no magnetic order."}, "notes": ["The moments are spins alone, and a site's is that within a sphere whose radius is about 0.4 of its atom's shortest bond.", "A label such as Se2 counts that element's sites, in the structure's order.", "The values with spin–orbit coupling rest on a further run, with no atom moved and the spins started along c. All the others leave it out. A small change in an actinide's spin doesn't show that the coupling matters little.", "A partly filled 5f shell has several states in r²SCAN, and a calculation can end in one that is up to 0.1 eV per atom above the lowest, with another gap and another ranking of the magnetic orders.", "The moments on neptunium are the spins alone, without the orbital moment, which opposes the spin and is usually as large or larger. The real moments on neptunium, and their order, may be quite different, or they may vanish.", "The fillings of the 5f orbitals in these states weren't compared, so some of the difference between them may not be a coupling of the spins.", "r²SCAN puts the filled 5f levels of neptunium too high and the empty ones too low, so the real gap may be much wider than r²SCAN's.", "With spin–orbit coupling a gap in r²SCAN+rVV10 is usually too narrow, so it needn't be nearer the real one than the gap without."], "caution": "Some of these results are doubtful; see the notes after them.", "values": {"magnetic_order": "antiferromagnetic", "kind_of_order_is_decided_in_this_method": true, "net_moment_μB_per_formula_unit": 0.0, "site_moments_μB": {"Np": [3.01, -3.01], "Se2": [0.04, -0.04], "Se3": [0.07, -0.07]}, "with_spin_orbit": {"sizes_of_spin_moments_μB": {"Np": 2.83}}, "without_it_on_the_same_k_points": {"sizes_of_spin_moments_μB": {"Np": 3.01}}, "list_of_orders": [{"order": "the ground state's order (spins opposed in 3/4 of the Np–Np pairs at 4.32 Å, none at 7.86 Å and half at 7.96 Å)", "energy_meV_per_magnetic_atom": -81}, {"order": "spins opposed in 3/4 of the Np–Np pairs at 4.32 Å, all at 7.86 Å and half at 7.96 Å", "energy_meV_per_magnetic_atom": -81}, {"order": "spins opposed in none of the Np–Np pairs at 4.32 Å, all at 7.86 Å and all at 7.96 Å", "energy_meV_per_magnetic_atom": -1.3}, {"order": "spins opposed in none of the Np–Np pairs at 4.32 Å, all at 7.86 Å and none at 7.96 Å", "energy_meV_per_magnetic_atom": -0.6}, {"order": "parallel spins", "energy_meV_per_magnetic_atom": 0}]}, "structure": {"cell": {"a": 19.48, "b": 4.313, "c": 9.263, "beta": 104.09}, "sites": [["Rb", "2a", 0, 0, 0], ["K", "2c", 0, 0, 0.5], ["K", "4i", 0.3459, 0, 0.1636], ["Np", "4i", 0.3308, 0, 0.6641], ["Se", "4i", 0.1771, 0, 0.1362], ["Se", "4i", 0.1779, 0, 0.5563], ["Se", "4i", 0.4724, 0, 0.7249]], "relaxed_in": "r²SCAN+rVV10", "starting_structure": "a calculated one from the Alexandria database"}, "ground_state": {"method": "r²SCAN+rVV10", "program": "dft", "energy_above_hull_meV_per_atom": 46}, "notes_on_the_results": {"notes": ["By their coarse meshes of k-points, the list's energies can be several meV off.", "Spins are opposed in all of the Np–Np pairs at 4.31 Å and in half at 4.38 Å. The spins form (110) layers 1.4 to 2.8 Å apart, two up and two down.", "This is the lowest state found from ten collinear starts. The list's distances and energies, per Np, are from rougher runs with fewer k-points, on the structure relaxed from parallel spins. With the two compared states relaxed and with the full k-points, this state lies 86 meV per Np below parallel spins. The list leaves out further states, from −0.2 up. In the list, the state at 0 is a metal.", "The ground state's band edges weren't searched for again with spin–orbit coupling, so its gap with that may be too wide."]}}